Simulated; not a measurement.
{"material": "PtSn₂ on InAlAs₂(001)", "family": "metallic compounds on III–V and II–VI semiconductors", "design": {"semiconductor": "InAlAs2", "face": "(001)", "contact": "PtSn2"}, "name": "PtSn₂ on InAlAs₂(001)", "semiconductor": "InAlAs2", "semiconductor_face": "(001)", "contact": "PtSn2", "contact_structure": "relaxed from COD 1539835", "contact_space_group": "Fm-3m", "spin": "none, so any magnetic order is left out", "terminating_element": null, "segregated_element": null, "method": "Periodic cells of alternating semiconductor and contact, each with two interfaces and its own orientation of the contact, which takes the strain. The learned potential PET-MAD chose each cell's endings and arrangement. Our DFT code then relaxed all but the semiconductor's middle in r²SCAN (with that build's own PAW datasets, at 570 eV). That build's own runs of the bulk crystals set its energies and levels against tables of the crystals' lattices, energies of formation and HSE06 band edges. Those tables and the comparison with measurements were made beforehand, with older builds of our DFT code. The potential searched the cell twice, on slabs with 6 and with 12 Å of the contact, and the first structure was kept unless the second was over 0.02 J/m² lower by that potential. A barrier joins r²SCAN's Fermi level to the bulk's HSE06 band edges through the electrostatic potential in that middle, with spin–orbit coupling in the valence edge. It and the interface energy are means of the cell's two interfaces. The interface energy is against the bulk semiconductor and the strained contact, whose strain energy is the learned potential's, at the chemical potentials given, which are in the middle of any range that is left free, and against the pure element for any added atoms. That with no reservoir has each cell at the potentials that favour it least, of those that the two crystals allow with the difference between the two mixed elements held as given. A relaxation has settled once its forces are under 0.12 eV/Å and the next step promises under 0.03 eV, or once they are under 0.35 eV/Å and two steps have gained under 0.03 eV.", "check_against_measurements": {"summary": "This method failed its comparison with measurements on such contacts. Against 47 published barriers of cleanly laid contacts on III–V crystals, nearly all pure metals and two on an antimony-covered face, it was 0.30 eV off (root mean square), and 0.19 eV too low on average. The difference between two contacts on one crystal was 0.22 eV off, which is worse than the 0.17 eV of predicting none, though the difference between two semiconductors under one metal did beat that. These compounds, the ordered alloys and interface energies are unchecked. So these values are this method's, and aren't known to be a real contact's.", "properties": {}}, "notes": ["with one cell, the barrier is that of the arrangement found, and another search could give a different one", "arsenic's chemical potential is against its layers as r²SCAN relaxed them, which lie much further apart than in grey arsenic", "every interface is clean and at 0 K; the search lets the outer 3 to 4 Å of each crystal mix, which for a reactive metal can take up most or all of the contact, as that may be only 11 Å thick", "the search is short and can miss the lowest arrangement, and the barriers have no image lowering or band bending", "the k-mesh is shifted to leave out the zone's centre, so states at a band's very edge aren't sampled; a negative barrier means that the Fermi level lies in the band, and its size is rough", "VASP supplied the band edges' small steps from the k-mesh to the true extrema, and the spin–orbit shift", "the two mixed elements' chemical potentials differ as the energies of formation of InAs and AlAs do, or as nearly as the contact allows", "InAlAs₂ is an ordered crystal, which stands for the alloy with equal parts"], "caution": "Some of these results are doubtful; see the notes after them.", "electron_barrier_eV": 0.57, "hole_barrier_eV": 0.79, "hse06_band_gap_eV": 1.36, "interface_energy_J_per_m2": 0.94, "interface_energy_with_no_reservoir_J_per_m2": null, "values_are": "means over the cells", "cells_without_a_result": 0, "barrier_standard_error_eV": 0.14, "barrier_standard_error_is": "from the 0.14 eV by which such a contact's cells usually scatter", "chemical_potentials_against_the_elements_eV": {"In": -0.37, "Al": -0.85, "As": -0.37, "Pt": -0.78, "Sn": -0.39}, "cells": [{"contact_face": "(100)", "contact_strains_percent": [1.4, 1.4], "area_angstrom2": 86.3, "formula": "Al20As38In23Pt20Sn33", "electron_barrier_eV": 0.57, "hole_barrier_eV": 0.79, "interface_energy_J_per_m2": 0.94, "rough_electron_barriers_at_the_semiconductors_upper_and_lower_faces_from_the_field_in_its_middle_eV": [0.64, 0.49], "depth_of_the_deepest_atom_whose_bonding_differs_from_the_bulks_angstrom": 4.2, "k_mesh": [4, 4, 1], "largest_force_eV_per_angstrom": 0.083, "relaxation_settled": true, "thickest_mixed_layer_angstrom": 0.4, "contact_atoms": 53, "contact_atoms_over_3.6_angstrom_from_the_semiconductors": 34, "structure_from_the_learned_potential": {"lattice_angstrom": [[4.156, 8.311, 0.0], [-8.311, 4.156, 0.0], [4.129, 0.713, 37.682]], "species": ["Pt", "Pt", "Pt", "Pt", "Sn", "Sn", "Sn", "Sn", "Sn", "Sn", "Sn", "Sn", "Pt", "Pt", "Pt", "Pt", "As", "As", "In", "In", "In", "As", "Al", "Al", "Al", "Al", "Al", "As", "As", "As", "As", "As", "In", "In", "In", "In", "In", "As", "As", "As", "As", "As", "Al", "Al", "Al", "Al", "Al", "As", "As", "As", "As", "As", "In", "In", "In", "In", "In", "As", "As", "As", "As", "As", "Al", "Al", "Al", "Al", "Al", "As", "As", "As", "As", "As", "In", "In", "In", "In", "In", "As", "As", "As", "As", "As", "Al", "Al", "Al", "Al", "Al", "As", "As", "As", "As", "As", "Sn", "In", "In", "In", "In", "In", "Pt", "Pt", "Pt", "Pt", "Sn", "Sn", "Sn", "Sn", "Sn", "Sn", "Sn", "Sn", "Pt", "Pt", "Pt", "Pt", "Sn", "Sn", "Sn", "Sn", "Sn", "Sn", "Sn", "Sn", "Pt", "Pt", "Pt", "Pt", "Sn", "Sn", "Sn", "Sn", "Sn", "Sn", "Sn", "Sn"], "cartesian_positions_angstrom": [[-5.952, 5.646, -12.997], [-1.848, 3.482, -13.055], [-3.96, 9.716, -13.164], [0.261, 7.614, -13.197], [0.222, 2.517, -11.458], [1.302, 9.653, -11.516], [-2.874, 11.787, -11.594], [-3.925, 4.556, -11.178], [2.317, 6.619, -11.584], [-4.967, 7.689, -11.264], [-1.982, 8.512, -11.525], [-0.92, 5.659, -11.516], [-0.892, 10.565, -10.289], [3.491, 8.625, -9.982], [1.101, 4.68, -9.963], [-3.669, 6.294, -9.02], [-1.393, 2.32, -8.647], [-3.793, 2.166, -8.197], [-2.891, 10.54, -8.539], [-6.332, 6.452, -8.637], [2.464, 6.446, -8.457], [-0.867, 6.287, -8.677], [-3.978, 4.513, -7.335], [-4.005, 8.11, -7.385], [-0.114, 0.519, -7.423], [-0.079, 4.239, -7.483], [-0.026, 8.242, -7.229], [-6.268, 4.189, -6.1], [-6.225, 8.294, -6.023], [2.104, 8.229, -5.925], [-2.015, 4.185, -5.845], [-2.074, 8.321, -5.866], [-2.078, 10.389, -4.298], [-6.233, 6.233, -4.298], [2.078, 6.233, -4.298], [-2.078, 2.078, -4.298], [-2.078, 6.233, -4.298], [-4.156, 2.078, -2.695], [-4.156, 6.233, -2.695], [-4.156, 10.389, -2.695], [0.0, 2.078, -2.695], [-0.0, 6.233, -2.695], [-4.156, 4.156, -1.348], [-4.156, 8.311, -1.348], [0.0, 0.0, -1.348], [0.0, 4.156, -1.348], [0.0, 8.311, -1.348], [-6.233, 4.156, 0.0], [-6.233, 8.311, 0.0], [2.078, 8.311, 0.0], [-2.078, 4.156, 0.0], [-2.078, 8.311, 0.0], [-2.078, 10.389, 1.603], [-6.233, 6.233, 1.603], [2.078, 6.233, 1.603], [-2.078, 2.078, 1.603], [-2.078, 6.233, 1.603], [-4.156, 2.078, 3.206], [-4.156, 6.233, 3.206], [-4.156, 10.389, 3.206], [0.0, 2.078, 3.206], [-0.0, 6.233, 3.206], [-4.156, 4.156, 4.554], [-4.156, 8.311, 4.554], [0.0, 0.0, 4.554], [0.0, 4.156, 4.554], [0.0, 8.311, 4.554], [-6.229, 4.126, 5.915], [-6.236, 8.303, 5.88], [2.076, 8.338, 5.905], [-2.084, 4.134, 5.916], [-2.074, 8.312, 5.904], [2.096, 6.235, 7.455], [-6.265, 6.229, 7.475], [-2.091, 6.229, 7.492], [-2.042, 10.363, 7.544], [-2.106, 2.077, 7.56], [0.024, 6.194, 9.057], [-4.189, 6.28, 9.079], [-4.168, 10.399, 9.092], [0.01, 2.071, 9.135], [-0.0, 10.334, 9.236], [-4.215, 4.227, 10.429], [0.038, 4.168, 10.445], [-4.181, 8.35, 10.449], [4.143, 8.293, 10.47], [0.058, 8.148, 10.537], [-2.109, 4.214, 11.766], [-2.101, 8.22, 11.83], [-6.268, 4.165, 11.868], [2.156, 8.188, 11.933], [-6.227, 8.292, 11.932], [-1.355, 10.338, 13.311], [-3.167, 6.253, 13.379], [-2.454, 2.075, 13.372], [-5.202, 10.344, 13.562], [-6.813, 6.21, 13.592], [-0.051, 5.192, 13.722], [-0.652, 2.967, 15.206], [-3.062, 9.669, 15.219], [1.109, 7.089, 15.317], [-4.8, 5.465, 15.315], [-0.92, 8.424, 16.45], [-2.791, 4.14, 16.485], [-1.915, 0.976, 16.517], [-5.942, 3.311, 16.527], [-3.896, 7.528, 16.673], [-6.943, 6.271, 16.766], [-5.07, 10.471, 16.779], [0.186, 5.082, 16.824], [-3.936, 2.117, 18.132], [-1.868, 6.298, 18.214], [-8.087, 4.213, 18.262], [-6.015, 8.376, 18.393], [-0.806, 8.37, 19.739], [-4.966, 10.468, 19.887], [-2.901, 4.197, 19.733], [-7.072, 6.277, 19.888], [-3.91, 7.306, 19.832], [0.189, 5.272, 19.93], [-5.984, 3.159, 19.744], [-1.881, 1.108, 19.776], [-0.848, 3.19, 21.439], [-4.958, 5.24, 21.398], [1.245, 7.351, 21.43], [-2.866, 9.377, 21.372], [0.206, 5.269, 23.141], [-3.92, 7.328, 23.03], [-1.873, 1.102, 22.998], [-6.011, 3.153, 22.917], [-2.895, 4.244, 23.002], [-7.052, 6.298, 23.012], [-0.829, 8.351, 23.023], [-4.974, 10.402, 22.982]]}, "structure_relaxed_in_r2scan": {"lattice_angstrom": [[4.156, 8.311, 0.0], [-8.311, 4.156, 0.0], [4.115, 0.69, 37.686]], "species": ["Pt", "Pt", "Pt", "Pt", "Sn", "Sn", "Sn", "Sn", "Sn", "Sn", "Sn", "Sn", "Pt", "Pt", "Pt", "Pt", "As", "As", "In", "In", "In", "As", "Al", "Al", "Al", "Al", "Al", "As", "As", "As", "As", "As", "In", "In", "In", "In", "In", "As", "As", "As", "As", "As", "Al", "Al", "Al", "Al", "Al", "As", "As", "As", "As", "As", "In", "In", "In", "In", "In", "As", "As", "As", "As", "As", "Al", "Al", "Al", "Al", "Al", "As", "As", "As", "As", "As", "In", "In", "In", "In", "In", "As", "As", "As", "As", "As", "Al", "Al", "Al", "Al", "Al", "As", "As", "As", "As", "As", "Sn", "In", "In", "In", "In", "In", "Pt", "Pt", "Pt", "Pt", "Sn", "Sn", "Sn", "Sn", "Sn", "Sn", "Sn", "Sn", "Pt", "Pt", "Pt", "Pt", "Sn", "Sn", "Sn", "Sn", "Sn", "Sn", "Sn", "Sn", "Pt", "Pt", "Pt", "Pt", "Sn", "Sn", "Sn", "Sn", "Sn", "Sn", "Sn", "Sn"], "cartesian_positions_angstrom": [[-5.957, 5.686, -13.061], [-1.836, 3.517, -13.038], [-3.923, 9.742, -13.181], [0.303, 7.622, -13.229], [0.24, 2.507, -11.464], [1.34, 9.653, -11.496], [-2.815, 11.816, -11.605], [-3.907, 4.561, -11.181], [2.356, 6.613, -11.595], [-4.887, 7.639, -11.272], [-1.945, 8.542, -11.532], [-0.846, 5.687, -11.454], [-0.867, 10.59, -10.283], [3.557, 8.614, -10.001], [1.227, 4.61, -10.03], [-3.693, 6.262, -8.984], [-1.365, 2.262, -8.554], [-3.798, 2.148, -8.165], [-2.901, 10.505, -8.557], [-6.362, 6.4, -8.623], [2.45, 6.432, -8.47], [-1.005, 6.326, -8.674], [-4.004, 4.486, -7.31], [-4.041, 8.111, -7.392], [-0.126, 0.435, -7.415], [-0.084, 4.276, -7.56], [-0.058, 8.227, -7.222], [-6.275, 4.172, -6.071], [-6.258, 8.303, -6.031], [2.072, 8.252, -5.9], [-2.0, 4.183, -5.858], [-2.104, 8.324, -5.854], [-2.078, 10.389, -4.298], [-6.233, 6.233, -4.298], [2.078, 6.233, -4.298], [-2.078, 2.078, -4.298], [-2.078, 6.233, -4.298], [-4.156, 2.078, -2.695], [-4.156, 6.233, -2.695], [-4.156, 10.389, -2.695], [0.0, 2.078, -2.695], [0.0, 6.233, -2.695], [-4.156, 4.156, -1.348], [-4.156, 8.311, -1.348], [0.0, 0.0, -1.348], [0.0, 4.156, -1.348], [0.0, 8.311, -1.348], [-6.233, 4.156, 0.0], [-6.233, 8.311, 0.0], [2.078, 8.311, 0.0], [-2.078, 4.156, 0.0], [-2.078, 8.311, 0.0], [-2.078, 10.389, 1.603], [-6.233, 6.233, 1.603], [2.078, 6.233, 1.603], [-2.078, 2.078, 1.603], [-2.078, 6.233, 1.603], [-4.156, 2.078, 3.206], [-4.156, 6.233, 3.206], [-4.156, 10.389, 3.206], [0.0, 2.078, 3.206], [0.0, 6.233, 3.206], [-4.156, 4.156, 4.554], [-4.156, 8.311, 4.554], [0.0, 0.0, 4.554], [0.0, 4.156, 4.554], [0.0, 8.311, 4.554], [-6.228, 4.127, 5.912], [-6.234, 8.303, 5.876], [2.076, 8.334, 5.902], [-2.084, 4.133, 5.914], [-2.073, 8.309, 5.901], [2.094, 6.23, 7.457], [-6.254, 6.23, 7.476], [-2.086, 6.226, 7.494], [-2.037, 10.361, 7.542], [-2.102, 2.072, 7.561], [0.025, 6.178, 9.05], [-4.182, 6.281, 9.07], [-4.164, 10.395, 9.072], [0.015, 2.059, 9.118], [0.001, 10.327, 9.223], [-4.212, 4.221, 10.42], [0.042, 4.147, 10.44], [-4.161, 8.354, 10.442], [4.153, 8.284, 10.459], [0.059, 8.138, 10.523], [-2.104, 4.211, 11.739], [-2.084, 8.206, 11.803], [-6.258, 4.158, 11.845], [2.157, 8.179, 11.894], [-6.212, 8.282, 11.917], [-1.368, 10.322, 13.307], [-3.16, 6.238, 13.355], [-2.442, 2.069, 13.333], [-5.196, 10.36, 13.569], [-6.833, 6.198, 13.575], [-0.016, 5.194, 13.706], [-0.644, 2.948, 15.189], [-3.074, 9.69, 15.239], [1.103, 7.104, 15.354], [-4.798, 5.461, 15.316], [-0.932, 8.446, 16.464], [-2.776, 4.141, 16.471], [-1.932, 0.999, 16.532], [-5.951, 3.317, 16.559], [-3.904, 7.536, 16.672], [-6.933, 6.272, 16.744], [-5.084, 10.483, 16.782], [0.174, 5.074, 16.817], [-3.932, 2.13, 18.158], [-1.877, 6.29, 18.217], [-8.116, 4.247, 18.29], [-6.031, 8.395, 18.408], [-0.819, 8.375, 19.733], [-4.986, 10.484, 19.897], [-2.904, 4.198, 19.748], [-7.077, 6.302, 19.904], [-3.914, 7.328, 19.823], [0.171, 5.276, 19.934], [-5.985, 3.187, 19.747], [-1.898, 1.112, 19.795], [-0.874, 3.196, 21.458], [-4.946, 5.28, 21.438], [1.21, 7.353, 21.449], [-2.855, 9.396, 21.347], [0.213, 5.282, 23.164], [-3.918, 7.36, 23.037], [-1.87, 1.104, 23.016], [-5.992, 3.148, 22.92], [-2.896, 4.252, 23.015], [-7.07, 6.324, 23.04], [-0.835, 8.37, 23.022], [-4.983, 10.398, 22.998]]}}], "notes_on_the_results": {"why_null": "Values of interface_energy_with_no_reservoir_J_per_m2 that aren't known to be sound are left out.", "notes": ["the search could add or remove atoms at the chemical potentials given, as if from a reservoir, and the interface energy includes what that gained", "along (001) this ordered alloy is a stack of pure planes, and the search tried only three of each face's four endings, so which parent compound's layer meets the contact, and a surplus of up to a plane, may come from that limit or from only a slight preference"]}, "run_times": ["structure search with the learned potential PET-MAD (138 atoms): 466 s on 16 vCPUs (Intel Xeon).", "structure search with the learned potential PET-MAD (134 atoms): 648 s on 16 vCPUs (Intel Xeon).", "r²SCAN relaxation of a contact's cell in our DFT code (134 atoms): 231 s on 32 vCPUs (Intel Xeon).", "r²SCAN single point of a contact's cell in our DFT code (134 atoms): 130 s on 32 vCPUs (Intel Xeon).", "r²SCAN single point of the bulk semiconductor in our DFT code (4 atoms): 5 s on 16 vCPUs (Intel Xeon).", "r²SCAN single points of the bulk references in our DFT code, 5 runs (1 to 4 atoms): 6 to 32 s each on 8 vCPUs (AMD EPYC, Intel Xeon).", "r²SCAN single points of the bulk references in our DFT code, 2 runs (1 to 2 atoms): 4 to 7 s each on 16 vCPUs (AMD EPYC)."]}